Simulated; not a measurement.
{"reaction": "Ti(NCO)(NMe2)3 → Ti(NMe2)3 + NCO", "what": "Loss of NCO from tris(dimethylamido)(isocyanato)titanium as a radical, in the gas", "ligands": {"NCO": "isocyanato", "NMe2": "dimethylamido"}, "about": "Each species is calculated as one uncharged molecule in vacuum, in its lowest form found, whatever its form in a real solid, liquid or vapour. Molecules are chosen to fill series, and some have never been made.", "series": ["Loss of NCO from M(NCO)(NMe2)3 as a radical, in the gas", "Loss of X from Ti(NMe2)3X as a radical, in the gas", "Loss of NCO from Ti(NCO)Z3 as a radical, in the gas"], "method": {"program": "The DFT code, in Gaussian basis sets, with all electrons and scalar relativity (X2C).", "structures": "Shapes, conformers and spins were searched with the learned potential OrbMol-v2. The lowest few of each spin were then relaxed in PBE0-D3(BJ), which also gave the harmonic vibrations. That used x2c-TZVPPall on C and H, and the energies' basis on other atoms.", "energies": "Single points on those structures, each with a search for lower electronic states, in x2c-TZVPPall (quadruple zeta from K on) with added diffuse functions, and with no counterpoise correction. Open shells are unrestricted, and so is a singlet where that lowers it. Each species has the spin that is lowest in ωB97M-V, which is the main method. ωB97M(2) is a double hybrid. Its second-order term can fail badly for a partly filled d shell, above all in the first row.", "CCSD(T)": "On restricted Hartree–Fock orbitals, in x2c-TZVPPall, plus MP2's change on going to x2c-QZVPPall with added diffuse functions. Hf to Hg instead have cc-pwCVTZ-PP and cc-pwCVQZ-PP, with core potentials. The valence is correlated, with any shells just under it, and the rest is frozen. It isn't extrapolated to a complete basis.", "thermal_terms": "An ideal gas at 1 bar, of rigid rotors with PBE0-D3(BJ)'s unscaled harmonic vibrations. The entropy of modes under about 100 cm⁻¹ is damped by Grimme's formula. Only one conformer counts, so entropies and free energies of floppy molecules are rough. All the methods share these terms, and the spin–orbit shift.", "charges_and_bond_orders": "Intrinsic charges and spin populations come from the DFT code's own form of intrinsic atomic orbitals, and bond orders are Wiberg–Mayer indices in similar orbitals.", "spin_orbit_coupling": "Only degenerate radicals' first-order lowering is counted, from their PBE0 orbitals, or for a free atom from the DFT code's built-in PBE atom."}, "check_against_measurements": "This reaction counts as unchecked, as the check had too few cases like it. On 30 measured transition metals' bond enthalpies (nearly all to F, Cl or methyl, and none of them to Zr or Hf), ωB97M-V is off by a mean of 18 kJ/mol (4.8%), and passes the marks that were set beforehand.", "check_of_the_search": "Of 139 random reactions that were searched again, with 2.5 times the effort and other random starts, 0 of 263 species and 2 of 32 saddles came out over 4 kJ/mol lower. The largest fall in a barrier was 41 kJ/mol (13%). The reaction enthalpies moved by a mean of 0.1 kJ/mol (0.04%). That leaves out 1 whose repeat hadn't ended.", "doubts": ["Some of these results are doubtful; see the notes after them."], "products_less_reactants": {"enthalpy_at_298_K_kJ_per_mol": {"ωB97M-V": 466.1, "PBE0-D3(BJ)": 474.5, "r²SCAN-D4": 487.2, "ωB97M(2)": 495.7, "CCSD(T)": 497.5}, "agreement": "The 5 values agree on its sign. They span 31 kJ/mol, or 7% of ωB97M-V's.", "its_parts_kJ_per_mol": {"ωB97M-V electronic energy": 476.4, "spin–orbit shift": -0.5, "PBE0-D3(BJ) zero-point energy": -11.3, "heating to 298 K": 1.5}, "PBE0-D3(BJ)_entropy_at_298_K_J_per_mol_K": 170, "ωB97M-V_Gibbs_energy_at_1_bar_kJ_per_mol": {"298 K": 416, "500 K": 380, "700 K": 344}, "D3(BJ)_dispersion's_part_of_PBE0's_value_kJ_per_mol": 15.2}, "the_broken_bond_in_PBE0-D3(BJ)": {"ligand": "NCO", "distances_Å": {"Ti–N": 1.958}, "bond_order": 0.65, "relaxed_force_constant_N_per_m": 250, "ligand's_intrinsic_charge_e": -0.57, "ligand's_Bader_charge_e": -0.73, "electronic_energy_to_part_the_unrelaxed_fragments_kJ_per_mol": 520, "their_relaxation_afterwards_kJ_per_mol": {"the rest": -32, "the ligand": -3}}, "ceilings_on_the_rate": {"method": "A rough ceiling, as no path was searched: the equilibrium constant, times the rate at which the two products would rejoin if every collision of hard spheres 5 Å across did so, and at most kT/h. A barrier to rejoining, a change of spin or the need to line up makes the real rate lower, perhaps by powers of ten. It's the forward rate alone, in the high-pressure limit, so a small molecule at a reactor's pressure can be far slower, and a surface far faster. The rates aren't checked against measurements, and an error of 10 kJ/mol changes one 8-fold at 300 °C. The methods share their entropies, whose error can be tenfold too, and isn't in the spread.", "200 °C": {"log10_of_the_rate_per_s": {"ωB97M-V": -32.6, "PBE0-D3(BJ)": -33.6, "r²SCAN-D4": -34.9, "ωB97M(2)": -35.9, "CCSD(T)": -36.1}, "spread_across_methods_in_powers_of_ten": 3.5, "in_ωB97M-V": {"set_by": "the products' parting", "ΔH_kJ_per_mol": 465, "log10_of_the_prefactor_of_exp(−ΔH/RT)_per_s": 18.7}}, "300 °C": {"log10_of_the_rate_per_s": {"ωB97M-V": -23.6, "PBE0-D3(BJ)": -24.4, "r²SCAN-D4": -25.6, "ωB97M(2)": -26.3, "CCSD(T)": -26.5}, "spread_across_methods_in_powers_of_ten": 2.9, "in_ωB97M-V": {"set_by": "the products' parting", "ΔH_kJ_per_mol": 464, "log10_of_the_prefactor_of_exp(−ΔH/RT)_per_s": 18.6}}, "400 °C": {"log10_of_the_rate_per_s": {"ωB97M-V": -17.3, "PBE0-D3(BJ)": -18.0, "r²SCAN-D4": -19.0, "ωB97M(2)": -19.6, "CCSD(T)": -19.8}, "spread_across_methods_in_powers_of_ten": 2.4, "in_ωB97M-V": {"set_by": "the products' parting", "ΔH_kJ_per_mol": 463, "log10_of_the_prefactor_of_exp(−ΔH/RT)_per_s": 18.6}}}, "species": [{"species": "Ti(NCO)(NMe2)3", "name": "tris(dimethylamido)(isocyanato)titanium", "formula": "C7H18N4OTi", "spin": "singlet", "starts_relaxed": {"by the learned potential": 32, "by DFT, until clearly higher": 1}, "in_PBE0-D3(BJ)": {"bonds_to_the_centre": [{"ligand": "NCO", "count": 1, "distances_Å": {"Ti–N": 1.958}, "bond_order": 0.65, "relaxed_force_constant_N_per_m": 250, "ligand's_intrinsic_charge_e": -0.57}, {"ligand": "NMe2", "count": 3, "distances_Å": {"Ti–N": 1.875}, "bond_order": 1.05, "relaxed_force_constant_N_per_m": 333, "ligand's_intrinsic_charge_e": -0.25}], "angles_degrees": {"N–Ti–N": [108, 111]}, "centre's_charge_e": {"intrinsic": 1.32, "Bader": 2.13}, "dipole_moment_D": 4.56, "highest_filled_level_eV": -6.55, "orbital_gap_eV": 5.62, "zero_point_energy_kJ_per_mol": 679.0, "entropy_at_298_K_J_per_mol_K": 579, "strongest_harmonic_infrared_bands_[cm⁻¹,km/mol]": [[614, 180], [988, 391], [2336, 2165], [2982, 582], [3022, 182]], "atoms_Å": "Ti 0.000 0.000 0.000; O 3.299 -2.597 -1.043; C 2.405 -1.893 -0.759; N 1.493 -1.176 -0.470; C -2.870 -0.981 -0.023; N -1.522 -0.989 0.471; C -1.283 -1.994 1.480; H -3.142 -1.949 -0.466; H -2.991 -0.209 -0.783; H -3.589 -0.779 0.783; H -1.921 -1.839 2.361; H -1.476 -3.005 1.097; H -0.242 -1.968 1.818; C 1.669 1.831 1.293; N 0.435 1.099 1.455; C -0.193 1.310 2.730; H 1.506 2.915 1.365; H 2.409 1.550 2.053; H 2.116 1.630 0.314; H -1.112 0.729 2.800; H -0.448 2.368 2.878; H 0.467 1.016 3.558; C -0.581 2.539 -1.554; N -0.468 1.112 -1.435; C -0.705 0.410 -2.675; H 0.131 2.940 -2.289; H -1.587 2.833 -1.884; H -0.389 3.016 -0.594; H -1.718 0.597 -3.056; H 0.009 0.711 -3.453; H -0.599 -0.671 -2.538"}}, {"species": "Ti(NMe2)3", "name": "tris(dimethylamido)titanium", "formula": "C6H18N3Ti", "spin": "doublet", "⟨S²⟩_in_ωB97M-V": 0.754, "starts_relaxed": {"by the learned potential": 32, "by DFT, until clearly higher": 1}, "in_PBE0-D3(BJ)": {"bonds_to_the_centre": [{"ligand": "NMe2", "count": 3, "distances_Å": {"Ti–N": 1.912}, "bond_order": 0.94, "relaxed_force_constant_N_per_m": 294, "ligand's_intrinsic_charge_e": -0.37}], "angles_degrees": {"N–Ti–N": [120]}, "centre's_charge_e": {"intrinsic": 1.12, "Bader": 1.73}, "centre's_intrinsic_spin_population": 1.11, "dipole_moment_D": 0.0, "highest_filled_level_eV": -4.65, "orbital_gap_eV": 4.0, "zero_point_energy_kJ_per_mol": 640.9, "entropy_at_298_K_J_per_mol_K": 517, "strongest_harmonic_infrared_bands_[cm⁻¹,km/mol]": [[599, 210], [991, 456], [1292, 172], [2966, 762], [3002, 274]], "atoms_Å": "Ti 0.000 0.000 0.000; C 2.470 1.646 0.042; N 1.031 1.610 0.056; C 0.455 2.928 0.118; H 2.889 0.636 0.031; H 2.859 2.181 -0.837; H 2.869 2.151 0.934; H 0.750 3.463 1.033; H -0.637 2.882 0.096; H 0.770 3.545 -0.736; C -2.789 -0.985 0.243; N -1.807 -0.005 0.630; C -2.342 0.972 1.542; H -2.372 -1.697 -0.473; H -3.659 -0.514 -0.237; H -3.162 -1.555 1.107; H -2.731 0.500 2.455; H -1.574 1.685 1.849; H -3.170 1.542 1.092; C 1.922 -1.640 -1.560; N 0.781 -1.607 -0.683; C 0.298 -2.927 -0.370; H 1.687 -2.147 -2.507; H 2.773 -2.170 -1.108; H 2.254 -0.629 -1.811; H -0.545 -2.882 0.324; H -0.036 -3.466 -1.269; H 1.077 -3.539 0.106"}}, {"species": "NCO", "name": "the neutral radical of the isocyanato ligand", "formula": "CNO", "smiles": "[N]=C=O", "spin": "doublet", "⟨S²⟩_in_ωB97M-V": 0.764}], "notes_on_the_results": {"doubts": ["ωB97M-V's reaction energy is 31 kJ/mol below CCSD(T)'s 508 (both electronic), so the main value is unsure."]}, "run_times": ["search over shapes, conformers and spins, with the learned potential OrbMol-v2, 3 runs (3 to 31 atoms): 10 to 570 s each on 4 vCPUs (AMD EPYC).", "PBE0-D3(BJ) relaxations and vibrations, in the DFT code, 2 runs (28 to 31 atoms): 239 to 394 s each on 16 vCPUs (AMD EPYC).", "single points in four functionals, with PBE0's charges and bond orders, in the DFT code, 2 runs (28 to 31 atoms): 211 to 222 s each on 16 vCPUs (AMD EPYC).", "PBE0-D3(BJ) relaxations and vibrations, in the DFT code (3 atoms): 67 s on 4 vCPUs (Intel Xeon).", "single points in four functionals, with PBE0's charges and bond orders, in the DFT code (3 atoms): 20 s on 4 vCPUs (AMD EPYC).", "CCSD(T) in a triple-zeta basis, and MP2 in a quadruple-zeta one, in the DFT code, 2 runs (28 to 31 atoms): 55 to 116 s each on one H200.", "CCSD(T) in a triple-zeta basis, and MP2 in a quadruple-zeta one, in the DFT code (3 atoms): 20 s on 4 vCPUs (AMD EPYC).", "PBE0-D3(BJ) single points of the two unrelaxed fragments, in the DFT code (28 atoms): 34 s on 8 vCPUs (AMD EPYC)."]}